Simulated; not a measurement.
{"formula": "Cu2MgSiS4", "space_group": "Pmn2_1", "property": "relaxed structure and ground state", "method": {"name": "B3LYP", "program": "dft", "in_general": "The crystal is relaxed with density functional theory in a plane-wave PAW code, using B3LYP, a hybrid functional that was fitted to molecules, with a fifth of exact exchange, with spin. DFT starts from a learned potential's guess (PET-MAD or PET-OMat) where that lies near the starting structure, and from the starting structure too where the guess goes far. A few collinear magnetic orders are tried wherever a moment survives, and the relaxation keeps the starting symmetry unless such an order lowers it. All this is at 0 K, for perfectly ordered crystals, without zero-point energy, spin–orbit coupling, a Hubbard U or long-range dispersion forces. Here r²SCAN relaxes each crystal first and searches its magnetic orders. B3LYP then relaxes it again on a coarser k-mesh, and its energy is corrected to the usual mesh by the change that r²SCAN shows between the two. In HSE06, where we tested it, that leaves an error of about 2 meV per atom in an insulator, and up to 20 in a metal. Where both functionals give a crystal no moments and a gap of over 0.15 eV, and r²SCAN shows that the coarser mesh displaces its structure, that is corrected in the same way."}, "values": {"volume_Å3_per_atom": 19.77, "density_g_per_cm3": 3.23, "formation_energy_eV_per_atom": -0.906, "band_gap_eV": 3.23, "least_direct_gap_eV": 3.23, "magnetic_order": "none"}, "structure": {"cell": {"a": 7.647, "b": 6.583, "c": 6.285}, "sites": [["Cu", "4b", 0.2482, 0.1753, 0], ["Mg", "2a", 0, 0.3465, 0.4904], ["Si", "2a", 0, 0.6761, 0.9926], ["S", "2a", 0, 0.3656, 0.8853], ["S", "2a", 0, 0.6876, 0.3352], ["S", "4b", 0.2281, 0.8325, 0.8748]], "relaxed_in": "B3LYP", "starting_structure": "a measured one from the Crystallography Open Database", "before_relaxation": {"space_group": "Pmn2_1", "cell": {"a": 7.563, "b": 6.448, "c": 6.179}, "sites": [["Cu", "4b", 0.2474, 0.1775, 0], ["Mg", "2a", 0, 0.3456, 0.4927], ["Si", "2a", 0, 0.6773, 0.9934], ["S", "2a", 0, 0.3632, 0.8857], ["S", "2a", 0, 0.6917, 0.3361], ["S", "4b", 0.2286, 0.8357, 0.8725]]}}, "measured": ["Measured at an unlisted temperature: a = 7.563 Å, b = 6.448 Å and c = 6.179 Å (Liu et al., Journal of Solid State Chemistry, 2013; COD 1562593). The relaxed volume is 5.0% larger. In the measured cell, the relaxed fractional coordinates put every atom within 0.03 Å of its measured place."], "notes_on_the_results": {"notes": ["Relaxed Cu₂MgSiS₄: space group Pmn2_1, 16 atoms in the primitive cell, 19.77 Å³ per atom, 3.23 g/cm³", "Neighbours: Cu has 4 S (1 at 2.36, 1 at 2.37 and 2 at 2.39 Å) [CuS₄ tetrahedron, angles 106 to 112°]. Mg has 4 S (1 at 2.45, 1 at 2.48 and 2 at 2.50 Å) [MgS₄ tetrahedron]. Si has 4 S (2 at 2.15 and 2 at 2.16 Å) [SiS₄ tetrahedron]. S1 has 1 Si at 2.15 Å, 2 Cu at 2.39 Å and 1 Mg at 2.48 Å. S2 has 1 Si at 2.15 Å, 2 Cu at 2.37 Å and 1 Mg at 2.45 Å. S3 has 1 Si at 2.16 Å, 2 Cu at 2.36 and 2.39 Å and 1 Mg at 2.50 Å. The shortest Cu–Mg distance is 3.69 Å, Cu–Si 3.77 Å, Cu–Cu 3.80 Å and Mg–Si 3.81 Å.", "Formation energy: −0.906 eV per atom, from fcc Cu (space group Fm-3m), hcp Mg (space group P6_3/mmc), Si (space group Fd-3m) and orthorhombic S₈ (space group Fddd).", "Magnetism: no moments.", "r²SCAN had relaxed the crystal to 18.63 Å³ per atom.", "Band gap (B3LYP): 3.23 eV, direct, at Γ. On this structure r²SCAN's gap is 1.97 eV, and direct."]}, "run_times": {"this_calculation": ["r²SCAN single point, 4 runs (16 atoms): from 7 s (3×3×3 k-mesh) to 33 s (150 k-points) on 4 vCPUs, summing to 70 s.", "r²SCAN relaxation (16 atoms, 36 k-points, 5 steps): 18 s on 4 vCPUs (Intel Xeon 6975P-C).", "B3LYP relaxation (16 atoms, 3×3×3 k-mesh, 6 steps): 69 s on 16 vCPUs (AMD EPYC).", "r²SCAN single point with band energies (16 atoms, 36 k-points, bands at 55 k-points): 13 s on 16 vCPUs (Intel Xeon).", "r²SCAN single point with band energies (16 atoms, 36 k-points, bands at 4 k-points): 16 s on 4 vCPUs (AMD EPYC).", "B3LYP single point with band energies (16 atoms, 36 k-points, bands at 1 k-point): 38 s on 16 vCPUs (Intel Xeon).", "Together these used 39 vCPU-minutes."]}}